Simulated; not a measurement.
{"formula": "SrCaMgAsP", "space_group": "Cmc2_1", "property": "spin–orbit splittings at the band edges", "method": {"name": "r²SCAN with spin–orbit coupling", "program": "dft", "known_error": "In our tests on 11 semiconductors with no atom heavier than tellurium, r²SCAN's split-off energies were typically 5% under the measured ones (in Carrier and Wei, arXiv:cond-mat/0403409), while its gaps are usually too narrow, and its spin splittings have had only one test against measurement (Sakano et al., arXiv:1205.3005)."}, "notes": ["The bands, and so the gap, were made self-consistent with spin–orbit coupling, with no atom moved.", "Coordinates of k are in the reciprocal axes of the conventional cell.", "The remaining notes are on the crystal's structure and ground state.", "The gap in r²SCAN+rVV10 is typically 20 to 30% too narrow, by our tests."], "structure": {"cell": {"a": 4.305, "b": 16.632, "c": 7.163}, "sites": [["Sr", "4a", 0, 0.2038, 0], ["Ca", "4a", 0, 0.0328, 0.3295], ["Mg", "4a", 0, 0.4041, 0.1667], ["As", "4a", 0, 0.4405, 0.5368], ["P", "4a", 0, 0.168, 0.5753]], "relaxed_in": "r²SCAN+rVV10", "starting_structure": "a calculated one from the Open Quantum Materials Database"}, "values": {"r²SCAN_gap_without_the_coupling_eV": 1.49, "r²SCAN_gap_with_the_coupling_eV": 1.45, "valence_top_at": "near k = (0.03, 0, 0)", "conduction_bottom_at": "zone-boundary point k = (0, 1, 0)", "valence_split_off_energy_eV": 0.16, "valence_spin_splitting_meV": 36, "valence_spin_splitting_coefficient_α_eV_Å": 0.53, "conduction_spin_splitting_meV": 0, "conduction_spin_splitting_coefficient_α_eV_Å": "under 0.05"}, "ground_state": {"method": "r²SCAN+rVV10", "program": "dft", "energy_above_hull_meV_per_atom": 1, "magnetic_order": "none"}, "notes_on_the_results": {"notes": ["Without the coupling, the valence edge at Γ has three levels within 242 meV. With it, the second pair of levels there lies 134 meV lower than the first, and the third 308 meV lower. That fits one threefold level which the crystal field has split, with a split-off energy of 163 meV, though the levels' orbitals weren't examined.", "Without the coupling, the conduction edge isn't a threefold level that lies clear of the other bands, so it gets no split-off energy.", "Spins at the valence edge: the band's two branches lie 36 meV apart. The edge lies 0.041 Å⁻¹ from Γ, where time reversal makes them meet, and 13 meV higher than the band there. Near Γ they part by 2αk, with a linear coefficient α of 0.53 eV Å along [1 0 0], 0.09 along [0 1 0], and next to nothing at right angles to both. The spins keep mostly to one axis, along [0 1 0]. Their component along it makes up 98% of their squared length, with each direction of k weighted by its splitting squared. Rashba's pattern makes up 37% of the spins' squared length, with the same weights.", "Spins at the conduction edge: the band's two branches lie within 1 meV of each other. Near the zone-boundary point k = (0, 1, 0) they have no splitting that is linear in k, or one with a coefficient under 0.05 eV Å. The fit gives about 0.006, which is too small to be resolved here."]}, "run_times": {"this_property": ["r²SCAN single point, 2 runs (10 atoms): 16 s (48 k-points) and 21 s (162 k-points) on 4 vCPUs (AMD EPYC).", "r²SCAN single point with band energies, 2 runs (10 atoms, 48 k-points): 20 s (bands at 8 k-points) and 29 s (bands at 67 k-points) on 4 vCPUs (AMD EPYC).", "r²SCAN+SOC single point with band energies (10 atoms, 48 k-points, with a search for the band edges over many further k-points): 45 s on 16 vCPUs (AMD EPYC).", "Together these used 18 vCPU-minutes."]}}